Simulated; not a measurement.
{"formula": "Li4SiSe4", "space_group": "Cmcm", "property": "relaxed structure and formation energy", "method": {"name": "r²SCAN", "program": "dft", "known_error": "On compounds other than oxides and halides in our tests, it missed measured formation enthalpies by 0.06 eV per atom and volumes by 1.6% on average. Its competing phases and elements may have used any of our builds. Put on one zero, their energies agreed within 0.13 meV per atom in nine of ten, but about one magnetic run in fifty ended in another state."}, "notes": ["A learned potential took the relaxation's first steps, and DFT finished it. No distortion of lower symmetry was looked for, except any that an order of spins or orbitals brings, so the crystal may be unstable against one.", "The hull is built from a list of measured and predicted phases of these elements, in the same method. Most of those were relaxed by a learned potential and then loosely by DFT, which in a few left the potential's cell as it was.", "A label such as Li1 counts that element's sites, in the structure's order.", "The formation energy is relative to bcc Li, diamond Si and trigonal Se.", "The gap in r²SCAN is typically 20 to 30% too narrow, by our tests."], "structure": {"cell": {"a": 9.885, "b": 9.595, "c": 8.09}, "sites": [["Li", "8e", 0.1681, 0, 0], ["Li", "8g", 0.1547, 0.2681, 0.25], ["Si", "4c", 0, 0.6625, 0.25], ["Se", "8f", 0, 0.2029, 0.5165], ["Se", "8g", 0.193, 0.5346, 0.25]], "relaxed_in": "r²SCAN", "before_relaxation": {"source": "a guess, made by putting other elements into a known structure and scaling its cell", "space_group": "Cmcm", "cell": {"a": 10.012, "b": 9.502, "c": 8.151}, "sites": [["Li", "8e", 0.1688, 0, 0], ["Li", "8g", 0.153, 0.2643, 0.25], ["Si", "4c", 0, 0.6601, 0.25], ["Se", "8f", 0, 0.1993, 0.5103], ["Se", "8g", 0.1991, 0.5293, 0.25]]}}, "values": {"formation_energy_eV_per_atom": -1.136, "energy_above_hull_meV_per_atom": 45, "cohesive_energy_eV_per_atom": 3.48, "band_gap_eV": 2.44, "gap_is_direct": false, "least_direct_gap_eV": 2.65, "density_g_per_cm3": 3.22, "volume_Å3_per_atom": 21.32, "magnetic_order": "none", "dimensions_of_bonding": 3, "is_polar": false, "nearest_neighbours_Å": {"Si–Se": 2.27, "Li–Se": 2.47}, "neighbours": {"Li1": "4 Se (2 at 2.47 and 2 at 2.56 Å) [LiSe₄ tetrahedron, angles 99 to 115°]", "Li2": "4 Se (1 at 2.58, 1 at 2.70 and 2 at 2.72 Å) [LiSe₄, with angles of 97, 105, 108 and 138°]", "Si": "4 Se (2 at 2.27 and 2 at 2.29 Å) [SiSe₄ tetrahedron, angles 108 to 114°]", "Se1": "1 Si at 2.29 Å and 4 Li (2 at 2.56 and 2 at 2.72 Å)", "Se2": "1 Si at 2.27 Å and 4 Li (2 at 2.47, 1 at 2.58 and 1 at 2.70 Å)"}, "shortest_distances_of_other_pairs_Å": {"Li–Li": 3.06, "Li–Si": 3.56}, "lowest_mixture_of_other_formulas": [{"formula": "Li2SiSe3", "space_group": "Cmc2_1", "share_of_atoms": 0.667, "formation_energy_eV_per_atom": -1.007, "structure_is_by_analogy": true}, {"formula": "Li2Se", "space_group": "Fm-3m", "share_of_atoms": 0.333, "formation_energy_eV_per_atom": -1.429, "structure_is_from": "the Materials Project"}], "energy_above_that_mixture_meV_per_atom": 12}, "notes_on_the_results": {"notes": ["Through its 4 Se, each Li shares edges with 3 Li, and corners with 6 Li (Li–Se–Li 87 to 155°) and 4 Si. Through its 4 Se, Si shares corners with 16 Li.", "The crystal lies 45 meV per atom above another structure of this formula, one from our own calculations in space group P4_2/nmc. That structure has a formation energy of −1.180 eV per atom and 22.4 Å³ per atom, and is listed with 18 atoms in its primitive cell. On its own mesh of k-points, that structure's gap is 3.6 eV in r²SCAN.", "No moments survive from a start with parallel spins.", "The band gap is indirect, from Γ to the zone-boundary point k = (1, 0, 0). The least direct gap lies at a point near k = (0, 0.75, 0). Here k is in the reciprocal axes of the conventional cell."]}, "run_times": {"relaxation_and_ground_state": ["The learned potential PET-MAD, first guess at the structure, which DFT may not use (18 atoms): 12 s on 4 vCPUs (AMD EPYC).", "r²SCAN single point, 2 runs (18 atoms): 21 s (96 k-points) and 25 s (32 k-points, spin-polarised) on 4 vCPUs (Intel Xeon).", "r²SCAN relaxation (18 atoms, 32 k-points, 5 steps): 10 s on 16 vCPUs (Intel Xeon).", "r²SCAN single point with band energies (18 atoms, 32 k-points, bands at 45 k-points): 12 s on 16 vCPUs (Intel Xeon).", "r²SCAN single point with band energies (18 atoms, 32 k-points, bands at 15 k-points): 17 s on 4 vCPUs (Intel Xeon).", "Together these used 11 vCPU-minutes."]}}